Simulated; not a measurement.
{"fragment": "BHOC(CH3)(CHC(CH3)(O))", "formula": "BC5H8O2", "face": "Mo(111)", "about": "Part of a network of reactions for the thermal atomic layer deposition of Mo on itself. The slab was cut from the crystal at rev-vdW-DF2's lattice (a = 3.149 Å), and is 9.7 Å thick, with its lowest 50% of atoms held. In rev-vdW-DF2 its surface energy is 8% above that of the lowest face that was tried, (110). In rev-vdW-DF2's tests of this slab with Cl, CO and an adatom, a finer k-mesh than the energies' moved an energy of adsorption by up to 0.03 eV (1.5%), a wider cell (where the site was the same) by 0.010 eV (0.6%), and more held layers by 0.06 eV (3.7%), where the percentages are of those energies' mean size.", "method": "Plane-wave PAW DFT. rev-vdW-DF2 made the structures and vibrations, from starts that learned potentials proposed, and r²SCAN+rVV10, optB88-vdW and RPBE are single points on those structures. optB88-vdW is close kin to rev-vdW-DF2, so their agreement shows little, and RPBE has no dispersion, so it binds large fragments too weakly. A star marks what is adsorbed. Each fragment is alone in its cell on a clean face, where a film that grows is crowded and rough. Energies are electronic, with no zero-point energy unless they say so. The slab is Mo84, with its lowest 42 atoms held, in a cell of 1.20 nm² by 27.5 Å, with a dipole correction. Its k-mesh is 2×2 shifted for structures and 3×3 shifted for energies, which are extrapolated from a Gaussian smearing of 0.2 eV. Each energy had a search for lower electronic states. rev-vdW-DF2's also tested for a magnet, and the other methods have spin only where it found one. Free molecules and solids were relaxed in rev-vdW-DF2 too, in cells and meshes of their own, and each method has one cutoff for them and the slab. Atoms count as bonded within 1.22 times the sum of their covalent radii plus 0.1 Å, and hollows of different stacking aren't told apart. Wavenumbers are with the slab held still, so by the reduced mass the stretch of a bond to one of its atoms is too low, by up to about half where that atom is much the lighter.", "search": "The learned potential PET-MAD relaxed 112 starts, which were made by docking it at random sites. It then tried 96 changes to the lowest. Another learned potential relaxed 144 more starts. DFT relaxed 5 of the proposed structures.", "known_errors": ["Against 9 binding energies of H, O and small molecules on Ru, Rh and Ir, derived from measurements, the mean absolute error was 0.33 eV (29% of the mean size) in rev-vdW-DF2, 0.49 (43%) in r²SCAN+rVV10, 0.33 (29%) in optB88-vdW and 0.29 (25%) in RPBE. In rev-vdW-DF2, all of them were too strong. RPBE's error is mostly that of NH₃ and two alkanes, which it binds too weakly or not at all. In rev-vdW-DF2, 7 differences between them of over 0.2 eV (0.61 on average) were 25% off, and 100% had the right sign. So rev-vdW-DF2 missed our pass mark (0.2 eV and 25%, with differences under 50% off and 85% right in sign). Trends between faces are barely tested. No measured case had a halogen, a precursor or a large ligand, or was on Mo or a compound.", "A random 75 early fragments were searched again, about three times as hard and from another seed. In rev-vdW-DF2 that found a state over 0.1 eV lower (3% of a mean formation energy) in 6 of them, by at most 0.8 eV. The larger ones among them had had about 50 to 65 starts on PET-MAD, where later ones have 112."], "first_starts_that_became_something_else_on_PET-MAD": {"BOC(CH3)(CHC(CH3)(O))* + H*": 5, "cyclo[BHC(CH3)(CHC(CH3)(O))O]*": 2, "cyclo[BHC(CH3)(O)CHC(CH3)O]*": 1, "cyclo[BHOC(CH3)CHC(CH3)O]*": 1}, "formation_energy_eV": {"reaction": "BH3(g) + 2 H2O(g) + 5 CH4(g) → BHOC(CH3)(CHC(CH3)(O))* + 9.5 H2(g)", "rev-vdW-DF2": 0.69, "r²SCAN+rVV10": 0.95, "optB88-vdW": 0.76, "RPBE": 3.5, "range": "2.81 eV, 191% of their mean size (0.26 eV without RPBE)", "signs": "agree"}, "in_rev-vdW-DF2": {"bonded": "B to 4 Mo; H to 1 Mo; O to 1 Mo (×2); C to 2 Mo (×2)", "bonds_to_the_slab_Å": {"B1–Mo(s)": [2.29, 2.3, 2.59, 2.61], "H2–Mo(s)": [1.86], "O3–Mo(s)": [2.26], "C4–Mo(s)": [2.24, 2.47], "C9–Mo(s)": [2.48, 2.54], "O16–Mo(s)": [2.03]}, "own_bonds_Å": {"B1–H2": 1.32, "B1–O3": 1.46, "O3–C4": 1.46, "C4–C5": 1.52, "C4–C9": 1.5, "C9–C11": 1.41, "C11–C12": 1.5, "C11–O16": 1.31}, "bader_charge_e": -1.63, "bader_charges_e": {"B1": 0.63, "O3": -1.26, "C4": 0.1, "C5": 0.02, "C9": -0.26, "C11": 0.69, "C12": 0.02, "O16": -1.16}, "work_function_eV": {"clean": 4.27, "with_it": 3.9}, "d_band_centre_of_the_bonded_atoms_when_clean_eV": -0.15, "largest_move_of_a_slab_atom_Å": 0.15, "wavenumbers_cm-1": "74 100 121 134 152 170 201 221 247 262 314 316 362 405 414 458 472 519 560 591 719 794 891 911 936 974 991 1025 1057 1146 1152 1320 1335 1354 1376 1385 1402 1425 1441 1570 1670 2856 2863 2870 2927 2952 3032 3058", "poses_and_their_eV_above_it_on_the_structures_mesh": [["B to 4 Mo; H to 1 Mo; O to 1 Mo (×2); C to 2 Mo (×2)", 0.0], ["B to 4 Mo; H to 1 Mo; O to 1 Mo (×2); C to 2 Mo (×2); C to 1 Mo", 0.15], ["B to 4 Mo; H to 1 Mo; O to 1 Mo (×2); C to 1 Mo; C to 2 Mo (×2)", 0.19], ["B to 4 Mo; H to 2 Mo; C to 1 Mo; C to 2 Mo (×2); O to 1 Mo", 0.28], ["B to 4 Mo; H to 2 Mo; C to 1 Mo (×3); C to 2 Mo; O to 1 Mo", 0.37]], "structure_Å": "B1 0.00 0.00 0.74; H2 -0.45 -0.97 1.52; O3 0.18 1.04 1.75; C4 1.27 2.01 1.65; C5 0.96 3.09 2.67; H6 1.72 3.88 2.64; H7 0.91 2.65 3.68; H8 -0.02 3.57 2.47; C9 2.57 1.29 1.79; H10 2.45 0.29 2.24; C11 3.76 1.95 2.18; C12 4.88 1.26 2.88; H13 4.74 0.17 2.93; H14 4.97 1.66 3.90; H15 5.84 1.48 2.37; O16 3.92 3.23 1.98; Mo(s) 0.54 0.12 -1.49; Mo(s) -2.03 0.62 -0.73; Mo(s) -0.27 2.51 0.09; Mo(s) -1.16 -1.84 0.04; Mo(s) 2.27 2.09 -0.61; Mo(s) 3.12 -0.38 0.04; Mo(s) 3.97 4.06 0.12"}, "run_times": ["a search for a fragment's poses with the learned potential PET-MAD (100 atoms): 1,056 s on 16 vCPUs (AMD EPYC).", "relaxations with a learned potential, and not DFT (100 atoms): 33 s on one shared H100.", "rev-vdW-DF2 relaxation of a slab, 6 runs (84 to 100 atoms): 71 to 292 s each on 16 vCPUs (AMD EPYC, Intel Xeon).", "rev-vdW-DF2 single point on a slab, with a search for lower electronic states, 3 runs (84 to 100 atoms): 73 to 723 s each on 16 vCPUs (AMD EPYC, Intel Xeon).", "r²SCAN+rVV10 single point on a slab, with a search for lower electronic states, 2 runs (84 to 100 atoms): 220 to 459 s each on 16 vCPUs (AMD EPYC, Intel Xeon).", "optB88-vdW single point on a slab, with a search for lower electronic states, 2 runs (84 to 100 atoms): 70 to 89 s each on 16 vCPUs (AMD EPYC).", "RPBE single point on a slab, with a search for lower electronic states, 2 runs (84 to 100 atoms): 80 to 166 s each on 16 vCPUs (AMD EPYC, Intel Xeon).", "rev-vdW-DF2 force constants of an adsorbate by finite differences in the DFT code, 3 runs (100 atoms): 698 to 2,250 s each on 16 vCPUs (AMD EPYC, Intel Xeon)."]}